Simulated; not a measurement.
{"formula": "EuIrGe3", "space_group": "I4mm", "property": "the elastic constants, and the bulk, shear and Young's moduli", "method": {"name": "small strains, starting from the crystal as relaxed in PBE+D3", "program": "our DFT code", "run_in": "PBE+D3", "as_run": ["Our DFT code strained the relaxed crystal, in PBE+D3."], "in_general": "The cell is strained slightly along each independent direction, its atoms are relaxed, and the elastic constants are read from the stresses, in the ground state's own method and magnetic order. The moduli are Hill's means for a dense polycrystal at 0 K. They say how a perfect crystal gives at first, and nothing of when it yields or breaks. Our DFT code, VASP or ABINIT gives the forces and stresses, and our own scripts fit the constants to them. Outside our DFT code they also relax the atoms, and they correct VASP's stress for its cutoff."}, "notes": ["Our DFT code strained the relaxed crystal, in PBE+D3."], "structure": {"cell": {"a": 4.397, "c": 10.04}, "sites": [["Eu", "2a", 0, 0, 0], ["Ir", "2a", 0, 0, 0.3476], ["Ge", "2a", 0, 0, 0.5847], ["Ge", "4b", 0, 0.5, 0.2408]], "relaxed_in": "PBE+D3", "starting_structure": "a calculated one from the Materials Project"}, "values": {"bulk_modulus_in_GPa": 102, "shear_modulus_in_GPa": 46, "Young's_modulus_in_GPa": 119}, "notes_on_the_results": {"notes": ["Elastic constants in GPa (atoms relaxed under strains of about 2%, x along a and y in the plane of a and b, averaged over magnetic domains): C₁₁ = 172, C₁₂ = 52.0, C₁₃ = 75.8, C₃₃ = 170, C₄₄ = 41.4, C₆₆ = 44.5.", "A polycrystal, by Hill's mean: bulk modulus 102 GPa, shear modulus 45.7 GPa, Young's modulus 119 GPa, Poisson's ratio 0.31."]}, "run_times": {"this_calculation": ["Our DFT code, PBE+D3 relaxation in a fixed cell for the elastic constants, 9 runs (10 atoms, 11×11×11 k-mesh, spin-polarised): from 4.2 min (3 steps) to 21 min (4 steps) on 16 vCPUs, summing to 95 min."]}}